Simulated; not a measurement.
{"formula": "TeO2", "space_group": "P-1", "property": "effective masses", "method": {"name": "r²SCAN+rVV10 without spin–orbit coupling or phonons, as the bare bands' conductivity masses, averaged over each edge's carriers at 300 K", "program": "The DFT code and BoltzTraP2 26.3.1", "known_error": "In our tests against HSE06 with spin–orbit coupling, r²SCAN's mean masses were 8% off for the electrons of 12 semiconductors and 13% off for the holes of nine, which were mostly too light."}, "notes": ["A carrier's mass is the harmonic mean over directions.", "The distance to the next band is the least at one k-point, among the states within 0.1 eV of the edge.", "Spin–orbit coupling on its heavy atoms can change the masses markedly.", "Coordinates of k are in the reciprocal axes of the conventional cell.", "The remaining notes are on the crystal's structure and ground state.", "The gap in r²SCAN+rVV10 is typically 20 to 30% too narrow, by our tests."], "values": {"electron_mass_mₑ": 0.77, "electron_masses_by_direction_mₑ": {"at 18° from [111]": 0.47, "at 10° from [1−11]": 0.94, "at 20° from [10−1]": 1.5}, "electron_mass_within_layers_mₑ": 0.63, "electron_density_of_states_mass_mₑ": 1.3, "effective_density_of_conduction_states_at_300_K_per_cm3": 3.8e+19, "conduction_bottom_at": "near k = (0.11, 0.31, 0.05)", "distance_to_the_next_conduction_band_eV": 0.16, "hole_mass_mₑ": 2.7, "hole_masses_by_direction_mₑ": {"at 5° from the normal to the ab plane": 1.6, "at 7° from b": 2.9, "at 14° from a": 7.6}, "hole_mass_within_layers_mₑ": 2.2, "hole_density_of_states_mass_mₑ": 5.2, "effective_density_of_valence_states_at_300_K_per_cm3": 2.9e+20, "valence_top_at": "near k = (0.33, 0.35, −0.28)", "distance_to_the_next_valence_band_eV": 0.23}, "structure": {"cell": {"a": 5.586, "b": 6.968, "c": 7.85, "alpha": 107.04, "beta": 93.3, "gamma": 109.71}, "sites": [["Te", "2i", 0.034, 0.0363, 0.2492], ["Te", "2i", 0.2563, 0.6741, 0.9727], ["Te", "2i", 0.3824, 0.6327, 0.4132], ["O", "2i", 0.0251, 0.3487, 0.8869], ["O", "2i", 0.0905, 0.332, 0.2644], ["O", "2i", 0.2585, 0.0039, 0.0766], ["O", "2i", 0.2809, 0.0891, 0.4495], ["O", "2i", 0.382, 0.5144, 0.629], ["O", "2i", 0.4724, 0.6759, 0.1706]], "relaxed_in": "r²SCAN+rVV10", "starting_structure": "a calculated one from the Materials Project"}, "ground_state": {"method": "r²SCAN+rVV10", "program": "dft", "energy_above_hull_meV_per_atom": 31, "magnetic_order": "none"}, "notes_on_the_results": {"notes": ["The remaining notes are on the crystal's structure and ground state.", "The crystal lies 31 meV per atom above another structure of this formula, a measured one (COD 1530871) in space group P4_32_12, whose strongest bonds, judged by their lengths, form a three-dimensional network."]}, "run_times": {"this_property": ["r²SCAN+rVV10 single point with band energies, 6 runs (18 atoms, 48 k-points): from 8 s (bands at 2 k-points) to 22 s (bands at 320 k-points) on 16 vCPUs (AMD EPYC), summing to 97 s.", "BoltzTraP2, band interpolation and Boltzmann transport (18 atoms, 4 bands, 619 irreducible k-points): 14 s on 4 vCPUs (AMD EPYC).", "Together these used 27 vCPU-minutes."]}}